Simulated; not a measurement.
{"formula": "AgAsTeO6", "space_group": "P-31c", "property": "lattice thermal conductivity", "of": {"temperature_K": 300}, "method": {"name": "the phonons' Boltzmann equation with three-phonon, four-phonon and isotope scattering, and wave-like tunnelling between branches, on forces from r²SCAN", "program": "The DFT code, phono3py 4.13 and FourPhonon 1.3, with our own scripts for the force constants", "known_error": "In our test of r²SCAN near 300 K on 44 crystals that are bonded in three dimensions, it lay typically 13% above single crystals' measured values and 50% above polycrystals', and one in ten was off by a factor of 2."}, "notes": ["The crystal is taken as perfectly ordered, and any mixing of its elements on one kind of site, as in a solid solution, would usually lower the conductivity, and greatly if their masses differ widely.", "The conductivity is a mean over directions, for the perfect lattice as it is at 0 K, whether or not that survives to this temperature.", "The force constants were fitted to the forces in 78 randomly displaced supercells, with Born charges found by perturbation theory with r²SCAN.", "The strongest bonds set the cubic forces' share, which says little of a loosely held atom.", "The carriers' medians are weighted by the heat that each mode carries, and that of the free path needn't be the product of the other two. These medians follow whichever modes still carry the heat, so more scattering can raise them.", "The carriers' speed along a direction is only its part that way, and the figures that name no direction are of the mean.", "Branches are counted from the lowest at each wavevector.", "The phonons' mesh has 405 wavevectors, and a listed mode's share of the heat is that of all its equivalent wavevectors together. The modes nearest Γ also stand for the longer waves that the mesh misses, so their shares, and those of the lowest frequencies, depend on the mesh.", "Tunnelling between branches is in the conductivity, and is left out of the shares of the heat and of the medians.", "Wavevectors q are in the reciprocal axes of the conventional cell.", "The values leave out spin–orbit coupling.", "The remaining notes are on the crystal's structure and ground state.", "r²SCAN puts Cu's and Ag's filled d levels too high, so such a compound's gap is typically 0.8 to 1.5 eV too narrow, and can close."], "caution": "Some of these results are doubtful; see the notes after them.", "structure": {"cell": {"a": 5.023, "c": 10.606}, "sites": [["Ag", "2b", 0, 0, 0], ["As", "2c", "1/3", "2/3", 0.25], ["Te", "2d", "2/3", "1/3", 0.25], ["O", "12i", 0.0135, 0.3848, 0.1504]], "relaxed_in": "r²SCAN", "starting_structure": "a calculated one from the Alexandria database"}, "values": {"conductivity_W_per_m_K": 4.4, "conductivity_by_axis_W_per_m_K": {"a": 6.1, "b": 6.1, "c": 1.1}, "isotopically_pure_conductivity_W_per_m_K": 4.4, "conductivity_in_100_nm_grains_W_per_m_K": 3.9, "conductivity_by_axis_within_one_100_nm_grain_W_per_m_K": {"a": 5.4, "b": 5.4, "c": 0.86}, "frequency_below_which_heat_is_carried_in_100_nm_grains_cm-1": {"50%": 141, "90%": 334}, "percent_of_heat_by_the_lowest_three_branches_in_100_nm_grains": 13, "lattice_thermal_diffusivity_mm2_per_s": 1.9, "isochoric_heat_capacity_MJ_per_m3_K": 2.34, "heat_carriers": {"median_free_path_nm": 8.6, "median_speed_km_per_s": 2.4, "median_lifetime_ps": 3.2, "percent_of_heat_capacity_that_carries_half_the_heat": 5.4}, "heat_carriers_along_the_best_direction": {"median_speed_km_per_s": 2.1, "median_lifetime_ps": 3.0, "percent_of_heat_capacity_that_carries_half_the_heat": 3.5}, "heat_carriers_along_the_worst_direction": {"median_speed_km_per_s": 1.5, "median_lifetime_ps": 6.6, "percent_of_heat_capacity_that_carries_half_the_heat": 0.41}, "frequency_below_which_heat_is_carried_cm-1": {"50%": 126, "90%": 328}, "percent_of_heat_by_frequency_cm-1": {"0 to 50": 12, "50 to 100": 29, "100 to 150": 12, "150 to 200": 14, "200 to 250": 8, "250 to 300": 4, "300 to 350": 12, "350 to 400": 3, "over 400": 5}, "percent_of_heat_by_branch": {"1": 5, "2": 7, "3": 3, "4": 10, "5": 7, "6": 6, "7 to 54": 63}, "modes_that_carry_the_most_heat": [{"branch": 4, "at": "q = (1/9, 0, 0)", "equivalent_wavevectors": 6, "frequency_cm-1": 53, "speed_km_per_s": 5.0, "lifetime_ps": 13, "percent_of_heat": 4.0}, {"branch": 4, "at": "q = (1/9, 0, 1/5)", "equivalent_wavevectors": 12, "frequency_cm-1": 54, "speed_km_per_s": 4.6, "lifetime_ps": 8.2, "percent_of_heat": 3.6}, {"branch": 5, "at": "q = (1/9, 0, 2/5)", "equivalent_wavevectors": 12, "frequency_cm-1": 59, "speed_km_per_s": 3.8, "lifetime_ps": 6.7, "percent_of_heat": 1.6}, {"branch": 3, "at": "q = (0, 0, 1/5)", "equivalent_wavevectors": 2, "frequency_cm-1": 21, "speed_km_per_s": 3.4, "lifetime_ps": 39, "percent_of_heat": 1.4}, {"branch": 2, "at": "q = (1/9, 0, 0)", "equivalent_wavevectors": 6, "frequency_cm-1": 28, "speed_km_per_s": 3.0, "lifetime_ps": 10, "percent_of_heat": 1.2}, {"branch": 2, "at": "q = (1/9, 0, 1/5)", "equivalent_wavevectors": 12, "frequency_cm-1": 29, "speed_km_per_s": 2.9, "lifetime_ps": 7.0, "percent_of_heat": 1.2}, {"branch": 11, "at": "q = (2/9, 0, 1/5)", "equivalent_wavevectors": 12, "frequency_cm-1": 126, "speed_km_per_s": 5.7, "lifetime_ps": 2.0, "percent_of_heat": 1.0}, {"branch": 1, "at": "q = (1/9, 0, 1/5)", "equivalent_wavevectors": 12, "frequency_cm-1": 23, "speed_km_per_s": 2.3, "lifetime_ps": 8.4, "percent_of_heat": 0.9}], "heat_capacity_weighted_anharmonic_linewidth_percent_of_frequency": 1.5, "cubic_forces_at_classical_thermal_displacements_percent_of_harmonic": 12, "four_phonon_percent_of_heat_carrying_phonons_scattering": 13, "tunnelling_percent_of_conductivity": 5}, "ground_state": {"method": "r²SCAN", "program": "dft", "energy_above_hull_meV_per_atom": 0, "magnetic_order": "none"}, "notes_on_the_results": {"notes": ["The conductivity would be 19% higher without four-phonon scattering, and 3% lower in the relaxation-time approximation.", "Our own correction for the longest sound waves, which phono3py's mesh samples poorly, gives 5% of the conductivity.", "The grains' walls are taken to scatter every phonon. The conductivity in grains includes 0.24 W/(m K) of tunnelling, which was calculated again with the walls' scattering added to the modes' widths. The values by axis within one grain include tunnelling.", "Tunnelling isn't calculated again for the mean values without four-phonon scattering and with one isotope of each element, but is held at 0.24 W/(m K).", "By the fitted force constants, the lowest optical mode at Γ is 35 cm⁻¹, moving the atoms mostly perpendicular to c, with 43% of its kinetic energy on Te, 32% on O and 25% on As; and the lowest mode of the waves that double the cell, at A, is 23 cm⁻¹, moving the atoms mostly perpendicular to c, with 34% of its kinetic energy on Te, 25% on O, 21% on Ag and 20% on As. Under 40 cm⁻¹ the fit can be off by tens of cm⁻¹, and can hide a weak instability. A mode can be low because its atoms are heavy, so these shares needn't show which atom is held most loosely.", "A separate calculation of its harmonic spectrum, by frozen waves, found no imaginary mode at its own wavevectors."]}, "run_times": {"this_property": ["Drawing of randomly displaced supercells: 2 s on 4 vCPUs (AMD EPYC).", "r²SCAN single point, 82 runs: from 7 s (54 atoms, 2×2×2 k-mesh) to 32 s (90 atoms, 12 k-points) on 16 vCPUs (AMD EPYC), summing to 24 min.", "r²SCAN DFPT permittivity and Born charges with their ground state (18 atoms, 108 k-points, further k-points of its own for the field's response): 54 s on 16 vCPUs (AMD EPYC).", "phono3py and FourPhonon, phonon Boltzmann transport with three-phonon scattering and randomly sampled four-phonon processes, after a fit of force constants to given forces (18 atoms, 405 three-phonon q-points): 4.3 min on 16 vCPUs (AMD EPYC).", "Together these used 7.8 vCPU-hours."]}}